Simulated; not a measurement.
{"material": "a (100) superlattice of rutile TiO₂ and SnO₂, with 2 and 2 planes of cations in turn, stress-free", "wanted": "its energy against competing phases", "series": ["a (hkl) superlattice of rutile TiO₂ and SnO₂, with 2 and 2 planes of cations in turn, stress-free: the layers' plane changes", "a (100) superlattice of rutile TiO₂ and SnO₂, stress-free: the number of planes of each changes", "a (100) superlattice of rutile TiO₂ and another oxide, with 2 and 2 planes of cations in turn, stress-free: that oxide changes"], "method": "Plane-wave PAW DFT in VASP 6.6.1 (a patched build, r10), at 0 K and without spin, in a neutral periodic cell, Ti₄Sn₄O₁₆. It has a cutoff of 600 eV, mostly the GW potentials, a correction for Pulay stress, and 12 k-points, moved a quarter of a step off Γ. The learned potential PET-MAD searched for distortions from 34 shaken starts, and PBEsol relaxed its lowest 2 minima and went on from the lowest. Each functional relaxed the atoms and the lattice itself, and went on downhill wherever a vibration at Γ was unstable, alone or with a strain, whose stiffness was taken from the learned potential. So only distortions with this cell's period were tried. Each other phase has its own search and relaxations, in a cell and on a k-mesh of its own. HSE06's energies are for the r²SCAN+rVV10 structures, as PBEsol's on a fine k-mesh plus the hybrid's change from it on a coarse one.", "definitions": "A formula unit is that of the undoped host, TiO₂, with its share of any added or missing atoms. Energies have no zero-point or thermal part, and no surfaces. A cell's framework is the bonds of the cations on Ti's sites, up to 1.3 times each one's mean length. The cell counts as its phase while it keeps most of the ideal framework's bonds, gains few others, and keeps roughly its shape, so it may be tilted, distorted, or rebuilt around a dopant. Coordinations are Hoppe's effective ones. Other compounds of these elements, which weren't tried, may lie lower.", "known_errors": ["Against measurements, where the first method is judged by marks that were set beforehand.", "The enthalpy from undoped rutile to anatase, brookite and α-PbO₂-type TiO₂, in r²SCAN+rVV10, PBEsol, the LDA and HSE06: 3 changes are off by 169%, 287%, 240% and 305% of their mean size (mark 50%); the sign is right in 0, 0, 0 and 0 of 3 (mark 100%). That misses.", "No superlattice has a check against measurements.", "No energy of splitting has a check against measurements.", "In four cases, finer k-meshes moved these energies by up to 1.5 meV per formula unit (6% of that difference), and HSE06's by up to 4 meV (1% of that one).", "The learned potential slightly favours polar forms. Of the first 135 cells that were searched again from another seed, two ended lower, by 1 and 4 meV per formula unit. "], "a_formula_unit_could_split_into": {"rutile TiO₂": 0.5, "rutile SnO₂": 0.5}, "its energy over the compounds into which it could split, in meV per formula unit": {"r²SCAN+rVV10": 64.3, "PBEsol": 65.8, "LDA": 73.6, "HSE06": 62.5, "methods_agree_on_the_sign": "yes"}, "each_phase_in_r²SCAN+rVV10": {"rutile": {"space_group": "Pc", "a_b_c_A": [4.675, 4.669, 3.086], "volume_per_formula_unit_A3": 33.68, "mean_bond_A_and_coordination": {"Ti": [1.955, 5.6], "Sn": [2.047, 6.0]}, "framework's_bonds": {"ideal": 48, "lost": 0, "new": 0}, "largest_shift_from_an_ideal_site_A": 0.15, "HSE06_gap_eV": 3.76}, "rutile TiO₂": {"space_group": "P4_2/mnm", "a_b_c_A": [4.584, 4.584, 2.951], "volume_per_formula_unit_A3": 31.0, "mean_bond_A_and_coordination": {"Ti": [1.954, 6.0]}, "framework's_bonds": {"ideal": 48, "lost": 0, "new": 0}, "largest_shift_from_an_ideal_site_A": 0.0, "HSE06_gap_eV": 3.4}, "rutile SnO₂": {"space_group": "P4_2/mnm", "a_b_c_A": [4.747, 4.747, 3.201], "volume_per_formula_unit_A3": 36.07, "mean_bond_A_and_coordination": {"Sn": [2.061, 6.0]}, "framework's_bonds": {"ideal": 48, "lost": 0, "new": 0}, "largest_shift_from_an_ideal_site_A": 0.01, "HSE06_gap_eV": 2.91}}, "run_times": ["a search with the learned potential PET-MAD, 3 runs (24 atoms): 56 to 64 s each on 16 vCPUs (AMD EPYC, Intel Xeon).", "PBEsol relaxation in VASP, 9 runs (24 atoms): 154 to 585 s each on 16 vCPUs (AMD EPYC, Intel Xeon).", "PBEsol forces on displaced atoms in VASP, 12 runs (24 atoms): 512 to 1,042 s each on 16 vCPUs (AMD EPYC, Intel Xeon).", "r²SCAN+rVV10 relaxation in VASP, 5 runs (24 atoms): 730 to 1,492 s each on 16 vCPUs (AMD EPYC).", "PBEsol permittivity and Born charges by perturbation theory in VASP, 4 runs (24 atoms): 1,154 to 1,533 s each on 16 vCPUs (AMD EPYC).", "r²SCAN+rVV10 forces on displaced atoms in VASP, 7 runs (24 atoms): 714 to 1,312 s each on 16 vCPUs (AMD EPYC, Intel Xeon).", "r²SCAN+rVV10 relaxation under constant forces in VASP (24 atoms): 1,198 s on 16 vCPUs (Intel Xeon).", "r²SCAN+rVV10 levels on a fine mesh in VASP (24 atoms): 876 s on 16 vCPUs (AMD EPYC).", "PBEsol relaxation under constant forces in VASP (24 atoms): 222 s on 16 vCPUs (AMD EPYC).", "PBEsol levels on a fine mesh in VASP, 4 runs (24 atoms): 229 to 476 s each on 16 vCPUs (AMD EPYC, Intel Xeon).", "LDA relaxation in VASP, 3 runs (24 atoms): 320 to 877 s each on 16 vCPUs (AMD EPYC).", "LDA forces on displaced atoms in VASP, 3 runs (24 atoms): 286 to 644 s each on 16 vCPUs (AMD EPYC, Intel Xeon).", "LDA permittivity and Born charges by perturbation theory in VASP (24 atoms): 1,341 s on 16 vCPUs (AMD EPYC).", "LDA relaxation under constant forces in VASP (24 atoms): 124 s on 16 vCPUs (Intel Xeon).", "LDA levels on a fine mesh in VASP (24 atoms): 436 s on 16 vCPUs (AMD EPYC).", "HSE06 single point in VASP, 3 runs (24 atoms): 648 to 890 s each on 32 vCPUs (AMD EPYC, Intel Xeon).", "dielectric-dependent hybrid single point in VASP (24 atoms): 623 s on 32 vCPUs (AMD EPYC)."]}